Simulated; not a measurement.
{"formula": "Y3Mg3CuAgAl", "space_group": "P-6", "property": "relaxed structure and formation energy", "method": {"name": "r²SCAN", "program": "dft", "known_error": "On alloys and other crystals with few anions or none in our tests, it missed measured formation enthalpies by 0.05 eV per atom and volumes by 1.5% on average. Its competing phases and elements may have used any of our builds. Put on one zero, their energies agreed within 0.13 meV per atom in nine of ten, but about one magnetic run in fifty ended in another state."}, "notes": ["A learned potential took the relaxation's first steps, and DFT finished it. No distortion of lower symmetry was looked for, except any that an order of spins or orbitals brings, so the crystal may be unstable against one.", "The hull is built from a list of measured and predicted phases of these elements, in the same method. Most of those were relaxed by a learned potential and then loosely by DFT, which in a few left the potential's cell as it was.", "In our tests the cohesive energies of 22 transition metals missed by 0.4 eV per atom on average, and a compound carries its elements' errors in proportion.", "The states at the Fermi level are averaged over about 0.1 eV.", "Our list of phases has no other structure of this formula, so none was compared."], "structure": {"cell": {"a": 7.549, "c": 4.173}, "sites": [["Y", "3j", 0.002, 0.408, 0], ["Mg", "3k", 0.2394, 0.2373, 0.5], ["Cu", "1a", 0, 0, 0], ["Ag", "1d", "1/3", "2/3", 0.5], ["Al", "1f", "2/3", "1/3", 0.5]], "relaxed_in": "r²SCAN", "before_relaxation": {"source": "a calculated one from the Open Quantum Materials Database", "space_group": "P-6", "cell": {"a": 7.586, "c": 4.142}, "sites": [["Y", "3j", 0.0007, 0.4066, 0], ["Mg", "3k", 0.2407, 0.2393, 0.5], ["Cu", "1a", 0, 0, 0], ["Ag", "1d", "1/3", "2/3", 0.5], ["Al", "1f", "2/3", "1/3", 0.5]]}}, "values": {"formation_energy_eV_per_atom": -0.282, "energy_above_hull_meV_per_atom": 18, "cohesive_energy_eV_per_atom": 3.38, "band_gap_eV": 0.0, "states_at_fermi_level_per_eV_per_atom": 0.72, "unenhanced_sommerfeld_coefficient_mJ_per_K2_per_mol_of_atoms": 1.7, "density_g_per_cm3": 4.34, "volume_Å3_per_atom": 22.88, "magnetic_order": "none", "dimensions_of_bonding": 3, "is_polar": false, "nearest_neighbours_Å": {"Mg–Cu": 2.76, "Mg–Al": 2.93, "Mg–Ag": 2.95, "Y–Cu": 3.07}, "neighbours": {"Y": "1 Cu at 3.07 Å, 2 Ag at 3.09 Å, 2 Al at 3.11 Å and 6 Mg (4 at 3.39 and 2 at 3.40 Å)", "Mg": "2 Cu at 2.76 Å, 1 Al at 2.93 Å, 1 Ag at 2.95 Å, 2 Mg at 3.12 Å and 6 Y (4 at 3.39 and 2 at 3.40 Å)", "Cu": "6 Mg at 2.76 Å and 3 Y at 3.07 Å", "Ag": "3 Mg at 2.95 Å and 6 Y at 3.09 Å", "Al": "3 Mg at 2.93 Å and 6 Y at 3.11 Å"}, "shortest_distances_of_other_pairs_Å": {"Y–Y": 3.94}, "lowest_mixture_of_other_formulas": [{"formula": "Y3Mg3AgAl2", "space_group": "P-62m", "share_of_atoms": 0.5, "formation_energy_eV_per_atom": -0.369, "structure_is_from": "OQMD"}, {"formula": "Y2MgCu2", "space_group": "P4/mbm", "share_of_atoms": 0.212, "formation_energy_eV_per_atom": -0.232, "structure_is_from": "the Materials Project"}, {"formula": "YMgAg", "space_group": "P-62m", "share_of_atoms": 0.167, "formation_energy_eV_per_atom": -0.284, "structure_is_from": "the Materials Project"}, {"formula": "Y5Mg13Cu5", "space_group": "Cmcm", "share_of_atoms": 0.122, "formation_energy_eV_per_atom": -0.157, "structure_is_from": "the Materials Project"}], "energy_above_that_mixture_meV_per_atom": 18}, "notes_on_the_results": {"notes": ["The formation energy is relative to hcp Y (ferromagnetic in r²SCAN, unlike the real metal; the moments lower that metal by about 40 meV per Y atom), hcp Mg, fcc Cu, fcc Ag and fcc Al.", "No lower state came from starting with parallel or opposed spins. The first, coarse run had moments, which died in the relaxation."]}, "run_times": {"relaxation_and_ground_state": ["The learned potential PET-MAD, first guess at the structure, which DFT may not use (9 atoms): 8 s on 4 vCPUs (AMD EPYC).", "r²SCAN single point, 8 runs (9 atoms): from 10 s (225 k-points, light settings) to 23 s (588 k-points) on 4 vCPUs, summing to 2.2 min.", "r²SCAN single point, 5 runs (spin-polarised, light settings): from 14 s (9 atoms, 225 k-points) to 40 s (18 atoms, 162 k-points) on 16 vCPUs (AMD EPYC), summing to 2.2 min.", "r²SCAN relaxation, 2 runs (9 atoms, 225 k-points, spin-polarised, 6 steps): 15 to 19 s each on 16 vCPUs (AMD EPYC).", "r²SCAN single point with band energies (9 atoms, 270 k-points, bands at 142 k-points): 13 s on 16 vCPUs (AMD EPYC).", "Together these used 58 vCPU-minutes."]}}